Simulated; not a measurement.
{"formula": "C8H22Br2Si3", "space_group": "C2/c", "property": "band gap under pressure", "method": {"name": "r²SCAN+rVV10, from cells of slightly less and more volume with the shape and atoms relaxed, at 0 K", "program": "dft", "known_error": "In our tests of r²SCAN on nine mostly stiff crystals without moments, the gap's dE/d ln V was on average 1.0 eV from the measured one and its dE/dP 7 meV per GPa, though a soft crystal's error per GPa can be many times that."}, "notes": ["Its molecules, chains or layers are only weakly bound to one another, so the modulus, and any slope per GPa, is rough.", "The remaining notes are on the crystal's structure and ground state.", "In a crystal of molecules, the gap in r²SCAN+rVV10 was typically 35 to 45% narrower than by G₀W₀ in our tests."], "caution": "Some of these results are doubtful; see the notes after them.", "structure": {"cell": {"a": 17.153, "b": 7.749, "c": 11.953, "beta": 109.41}, "sites": [["Si", "4e", 0, 0.227, 0.25], ["Si", "8f", 0.1175, 0.0543, 0.272], ["C", "8f", 0.0105, 0.3744, 0.3801], ["C", "8f", 0.0797, 0.1258, 0.6614], ["C", "8f", 0.1602, 0.034, 0.9263], ["C", "8f", 0.2, 0.1803, 0.237], ["H", "8f", 0.01, 0.3075, 0.4599], ["H", "8f", 0.037, 0.4743, 0.1411], ["H", "8f", 0.0314, 0.202, 0.679], ["H", "8f", 0.0542, 0.073, 0.5718], ["H", "8f", 0.1301, 0.213, 0.6628], ["H", "8f", 0.1136, 0.1049, 0.9517], ["H", "8f", 0.1763, 0.2465, 0.1516], ["H", "8f", 0.1846, 0.0694, 0.4907], ["H", "8f", 0.2106, 0.1238, 0.932], ["H", "8f", 0.2257, 0.2775, 0.3055], ["H", "8f", 0.2501, 0.0947, 0.2343], ["Br", "8f", 0.1171, 0.5002, 0.9279]], "relaxed_in": "r²SCAN+rVV10", "starting_structure": "a measured one from the Crystallography Open Database"}, "values": {"gap_slope_with_pressure_meV_per_GPa": -8.0, "gap_slope_with_log_volume_eV": 0.07, "least_direct_gap_slope_with_log_volume_eV": -0.01, "hydrostatic_bulk_modulus_GPa": 8.6}, "ground_state": {"method": "r²SCAN+rVV10", "program": "dft", "energy_above_hull_meV_per_atom": 124, "band_gap_eV": 4.07, "magnetic_order": "none"}, "notes_on_the_results": {"notes": ["With 2% less and more volume (steps of 0.02 in ln V), and the shape and atoms relaxed, the pressure changes by +0.19 and −0.16 GPa, which is a bulk modulus of 8.6 GPa. Each 1% of volume changes a by 0.33%, b by 0.29% and c by 0.38%, and the angles too.", "The r²SCAN+rVV10 gap changes by 0 meV when squeezed and by +2 meV when stretched, so dE/d ln V is 0.07 eV and dE/dP is −8.0 meV per GPa. The two sides differ, so that slope is rough.", "The least direct gap changes by +1 meV when squeezed and by +1 meV when stretched, so its dE/d ln V is −0.01 eV and its dE/dP is 0.9 meV per GPa. The two sides differ, so that slope is rough.", "A slope of under 1 eV in the volume is within the method's error, so even its sign is unsure.", "The remaining notes are on the crystal's structure and ground state.", "Its volume ends 7% smaller than in the measured structure from which it began. The calculation leaves out thermal and zero-point expansion."]}, "run_times": {"this_property": ["r²SCAN+rVV10 relaxation in a fixed cell, 9 runs (70 atoms, 72 k-points): from 15 s (2 steps) to 75 s (6 steps) on 16 vCPUs, summing to 6.8 min.", "r²SCAN+rVV10 single point with band energies, 3 runs (70 atoms, 15 k-points, bands at 31 k-points): 19 to 27 s each on 16 vCPUs (Intel Xeon), summing to 66 s.", "Together these used 2.1 vCPU-hours."]}}